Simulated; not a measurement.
{"formula": "ZnMn2O4", "space_group": "I4_1/amd", "property": "relaxed structure and ground state", "method": {"name": "HSEsol", "program": "dft", "in_general": "The crystal is relaxed with density functional theory in a plane-wave PAW code, using HSEsol, a hybrid of PBEsol with a quarter of exact exchange at short range, with spin. DFT starts from a learned potential's guess (PET-MAD or PET-OMat) where that lies near the starting structure, and from the starting structure too where the guess goes far. A few collinear magnetic orders are tried wherever a moment survives, and the relaxation keeps the starting symmetry unless such an order lowers it. All this is at 0 K, for perfectly ordered crystals, without zero-point energy, spin–orbit coupling, a Hubbard U or long-range dispersion forces. Here r²SCAN relaxes each crystal first and searches its magnetic orders. HSEsol then relaxes it again on a coarser k-mesh, and its energy is corrected to the usual mesh by the change that r²SCAN shows between the two. In HSE06, where we tested it, that leaves an error of about 2 meV per atom in an insulator, and up to 20 in a metal. Where both functionals give a crystal no moments and a gap of over 0.15 eV, and r²SCAN shows that the coarser mesh displaces its structure, that is corrected in the same way.", "caveats": ["HSEsol keeps HSE06's screening length, which HSE06's authors chose partly by its agreement with 13 solids' measured band gaps, and this crystal may have been among them."]}, "structure": {"origin_choice": 2, "cell": {"a": 5.655, "c": 9.179}, "sites": [["Zn", "4a", 0, 0.75, 0.125], ["Mn", "8d", 0, 0, 0.5], ["O", "16h", 0, 0.0251, 0.2547]], "relaxed_in": "HSEsol", "starting_structure": "a measured one from the Crystallography Open Database", "before_relaxation": {"space_group": "I4_1/amd", "origin_choice": 2, "cell": {"a": 5.722, "c": 9.236}, "sites": [["Zn", "4a", 0, 0.75, 0.125], ["Mn", "8d", 0, 0, 0.5], ["O", "16h", 0, 0.023, 0.261]]}}, "values": {"volume_Å3_per_atom": 10.48, "density_g_per_cm3": 5.41, "formation_energy_eV_per_atom": -1.939, "band_gap_eV": 3.01, "least_direct_gap_eV": 3.1, "magnetic_order": "antiferromagnetic", "net_spin_moment_μB_per_formula_unit": 0.0, "largest_atomic_spin_moment_μB": 3.27}, "measured": ["Measured at an unlisted temperature: a = 5.722 Å and c = 9.236 Å (Annales de Chimie, page 301, 1972; COD 9012842). The relaxed volume is 2.9% smaller. In the measured cell, the relaxed fractional coordinates put every atom within 0.06 Å of its measured place."], "notes_on_the_results": {"notes": ["Relaxed ZnMn₂O₄: space group I4_1/amd, 14 atoms in the primitive cell, 10.48 Å³ per atom, 5.41 g/cm³", "Neighbours: Zn has 4 O at 1.96 Å [ZnO₄ tetrahedron, angles 105 to 112°]. Mn has 6 O (4 at 1.90 and 2 at 2.26 Å) [MnO₆ octahedron, uneven bonds, angles 84 to 96°]. O has 3 Mn (2 at 1.90 and 1 at 2.26 Å) and 1 Zn at 1.96 Å. The shortest Mn–Mn distance is 2.83 Å, Zn–Mn 3.36 Å and Zn–Zn 3.64 Å.", "Formation energy: −1.939 eV per atom, from hcp Zn (space group P6_3/mmc), antiferromagnetic δ-Mn (space group Im-3m, not its usual form) and O₂ molecules.", "Magnetism: antiferromagnetic, with no net moment. Spins are opposed in all of the Mn–Mn pairs at 2.83 Å and in half at 3.04 Å. The spins form alternating (110) layers, 2.0 Å apart. The moments within atomic spheres, whose radii are about 0.4 of each atom's shortest bond and so grow with it, are Mn ±3.27, O ±0.05 μB. r²SCAN searched the magnetic orders from eight collinear starts, and its best with opposed spins was then relaxed in HSEsol, as were parallel spins. In HSEsol it lies 57 meV per Mn below them. In r²SCAN itself, the best order with opposed spins lies 68 meV per Mn below parallel spins.", "This order strains the crystal by up to 0.4%, which is averaged out in the structure above.", "r²SCAN had relaxed the crystal to 10.75 Å³ per atom.", "Band gap (HSEsol): 3.01 eV, indirect, from a point near k = (0.37, 0.37, 0.48) to a point near k = (0.5, 0.5, 0.5). At their nearest, the two edges' k-points lie 0.20 Å⁻¹ apart. The least direct gap is 3.10 eV, at a point near k = (0.5, 0.5, 0.5). On this structure r²SCAN's gap is 1.28 eV, from the zone-boundary point k = (0.5, 0.5, 0) to a point near k = (0.5, 0.5, 0.5), and its least direct gap is 1.35 eV. Here k is in the reciprocal axes of the conventional cell."]}, "run_times": {"this_calculation": ["r²SCAN single point, 14 runs (spin-polarised): from 10 s (14 atoms, 75 k-points, light settings) to 25 s (14 atoms, 245 k-points) on 4 vCPUs, summing to 3.8 min.", "r²SCAN single point, 4 runs (spin-polarised): from 8 s (28 atoms, 54 k-points, light settings) to 14 s (14 atoms, 245 k-points) on 16 vCPUs, summing to 42 s.", "r²SCAN relaxation, 2 runs (14 atoms, spin-polarised, 6 steps): 6 s (5×5×5 k-mesh) and 7 s (75 k-points) on 16 vCPUs.", "HSEsol single point, 4 runs (14 atoms, 32 k-points, spin-polarised): 29 to 78 s each on 16 vCPUs, summing to 3.8 min.", "PBEsol+U single point, 4 runs (14 atoms, 16 k-points, spin-polarised): 6 to 8 s each on 4 vCPUs (Intel Xeon), summing to 27 s.", "PBEsol+U search for the lowest filling of the orbitals, 2 runs (14 atoms, 16 k-points, spin-polarised, light settings): 9 to 15 s each on 4 vCPUs (Intel Xeon).", "HSEsol relaxation, 2 runs (14 atoms, 32 k-points, spin-polarised, 5 steps): 1.7 to 2.8 min each on 16 vCPUs (AMD EPYC).", "r²SCAN single point with band energies, 3 runs (14 atoms, 245 k-points, spin-polarised): from 8 s (bands at 55 k-points) to 12 s (bands at 136 k-points) on 16 vCPUs, summing to 30 s.", "HSEsol single point with band energies (14 atoms, 4×4×4 k-mesh, bands at 2 k-points, spin-polarised): 91 s on 16 vCPUs (AMD EPYC).", "Together these used 3.3 vCPU-hours."]}}